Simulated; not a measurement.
{"formula": "AgZn3Ga12", "space_group": "C2/m", "property": "plasma frequency and Fermi velocity", "method": {"name": "r²SCAN", "program": "The DFT code and BoltzTraP2 26.3.1", "known_error": "In our tests on 28 metals, its plasma frequencies missed the measured ones by 13% in the median and were mostly too high, most of all in the magnets Fe and FeSn, at 1.7 and 2.6 times the measured."}, "notes": ["BoltzTraP2 interpolated the bands from 12311 irreducible k-points. The sums over the Fermi surface are at 300 K, without spin–orbit coupling. The plasma frequency is Drude's, unscreened. All electrons are taken to have one mean free path λ, which isn't calculated. Correlations that make electrons heavier are left out."], "caution": "Some of these results are doubtful; see the notes after them.", "structure": {"cell": {"a": 5.342, "b": 7.583, "c": 14.114, "beta": 100.87}, "sites": [["Ag", "2a", 0, 0, 0], ["Zn", "2d", 0, 0.5, 0.5], ["Zn", "4i", 0.6164, 0, 0.728], ["Ga", "2b", 0, 0.5, 0], ["Ga", "2c", 0, 0, 0.5], ["Ga", "4i", -0.1244, 0, 0.2576], ["Ga", "8j", 0.3102, 0.2499, 0.6186], ["Ga", "8j", 0.1864, 0.2609, 0.8759]], "relaxed_in": "r²SCAN", "starting_structure": "a calculated one from the Alexandria database"}, "values": {"plasma_frequency_eV": 8.01, "rms_fermi_velocity_1e5_m_per_s": 11.4, "resistivity_times_mean_free_path_1e-16_ohm_m2": 9.42, "lowest_plasma_frequency_eV": 7.54, "highest_plasma_frequency_eV": 8.38, "resistivity_times_mean_free_path_along_best_axis_1e-16_ohm_m2": 8.51, "resistivity_times_mean_free_path_along_worst_axis_1e-16_ohm_m2": 10.6}, "ground_state": {"method": "r²SCAN", "program": "dft", "energy_above_hull_meV_per_atom": 133, "magnetic_order": "none"}, "notes_on_the_results": {"notes": ["The plasma frequency is 8.38 eV at 3° from a, 8.08 along b and 7.54 at 3° from the normal to the ab plane, with a root mean square of 8.01. On their own k-mesh, these sums have 0.33 states per eV and atom at the Fermi level.", "The resistivity times λ is 8.51 × 10⁻¹⁶ Ω m² along a, 9.40 along b and 10.6 normal to the ab plane, with a harmonic mean of 9.42.", "These figures aren't quite converged: between the two densest k-meshes that were used, the lowest, the middle and the highest plasma frequency differ by 0.27, 0.30 and 0.24 eV, and their root mean square by 3%.", "The remaining notes are on the crystal's structure and ground state.", "The crystal's relaxation moved far from the starting structure."]}, "run_times": {"this_property": ["r²SCAN single point with band energies, 23 runs (16 atoms, 192 k-points): from 15 s (bands at 219 k-points) to 3.7 min (bands at 1,368 k-points) on 16 vCPUs, summing to 35 min.", "BoltzTraP2, band interpolation and Boltzmann transport, 4 runs (16 atoms): from 10 s (9 bands, 86 irreducible k-points) to 28 s (10 bands, 1,640 irreducible k-points) on 4 vCPUs (AMD EPYC), summing to 75 s.", "BoltzTraP2, band interpolation and Boltzmann transport, 2 runs (16 atoms, 10 bands): 63 s (4,474 irreducible k-points) and 8.0 min (12,311 irreducible k-points) on 32 vCPUs.", "Together these used 14 vCPU-hours."]}}